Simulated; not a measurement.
{"property": "core-level binding energies and their shifts (XPS)", "surface": "α-cristobalite SiO₂(101) with 4.9 single silanols per nm²", "species": "What this step leaves on the surface.", "step": "Co-reactant's ligand exchange, on α-cristobalite SiO₂(101) with 4.9 single silanols per nm²: first RuCp₂ binds at O–H and loses Cp as CpH; and in this step HCOOH replaces the grafted group's Cp with O₂CH, releasing CpH", "equation": "O–Ru(C₅H₅)* + HCOOH → O–Ru(O₂CH)* + CpH", "notation": "A star marks what is bound to the surface. The atoms before a grafted atom count the surface's hydrogens that its ligands have taken, and it may be bonded to more. Cp is cyclopentadienyl.", "molecules": ["RuCp₂, bis(cyclopentadienyl)ruthenium", "HCOOH, formic acid", "CpH, cyclopentadiene"], "structure_from": "r²SCAN+rVV10 in our DFT code relaxed it, after a search with a learned potential. In that functional the step's energy is +1.62 eV, where a negative one is downhill. That doesn't show that the step occurs, and the product may have lower forms.", "series": ["Core levels after a step on α-cristobalite SiO₂(101) with 4.9 single silanols per nm²: first M(C₅H₅)₂ binds at O–H and loses Cp as CpH; and in this step HCOOH replaces the grafted group's Cp with O₂CH, releasing CpH, changing the central atom M", "Core levels after a step on α-cristobalite SiO₂(101) with 4.9 single silanols per nm²: first RuL₂ binds at O–H and loses L as HL; and in this step HCOOH replaces the grafted group's L with O₂CH, releasing HL, changing the ligand L", "Core levels after a step on α-cristobalite SiO₂(101) with 4.9 single silanols per nm²: first RuCp₂ binds at O–H and loses Cp as CpH; and in this step HY replaces the grafted group's Cp with Y, releasing CpH, changing the molecule HY"], "slab": "The slab was cut from the bulk crystal, with two sheets of tetrahedra. Its lowest layers are held at the bulk's places, and their cut bonds are capped with H. Its top was annealed with the learned potential PET-MAD-S 1.6, and r²SCAN+rVV10 then chose among several forms. Here its cell has 66 O, 32 Si, 16 H, Ru and C in all, on 1.63 nm², which makes 0.61 of the added species per nm².", "definition": "A binding energy is the energy that takes one electron out of that atom's core shell, with the other electrons relaxed and the nuclei held, as in the main line of an X-ray photoelectron spectrum (XPS). It counts from the clean face's vacuum level, with the substrate's own lines held where they are on the clean face, as spectra are aligned in practice. A measured spectrum counts from the sample's Fermi level, and so lies several eV lower, so it's the distances between the lines here, the substrate's included, that compare with one. A shift is this line less the other, so that a positive one is a higher binding energy. Its initial-state part is the change in the depth of the shell's Kohn–Sham level without a hole, and its final-state part is the rest, which is negative where the hole is better screened. Satellites, multiplets and vibrations are left out.", "method": "Plane-wave PAW DFT in VASP 6.6.1, in r²SCAN, HSE06 and PBEsol, all on that one structure, with a cutoff of 450 eV, real-space projectors, Gaussian smearing of 0.05 eV, the Γ point, and the Coulomb kernel cut off across the vacuum. The PAW files are O, Si_GW, H, Ru and C. Each energy is the difference of two self-consistent total energies, with and without the hole (ΔSCF). The hole is spherical and has no spin, and the rest of the core is frozen. The runs are spin-polarised, with the total moment held at 2 μB. The electron leaves the slab. Our own classical correction turns the thin slab, with a hole in every cell, into a thick solid with one hole. It treats the hole as a charge in a layered dielectric (after Komsa and Pasquarello, Phys. Rev. Lett. 110, 095505, 2013), whose permittivity is the slab's own answer to a field in r²SCAN. With a hole the bands' fillings are held, with few or no empty bands, so VASP's warnings of too few bands and of their order are expected. The energy is minimised until a step gains under 3 meV, or for at most 21 steps (twice, if those still gain over 30), in PBEsol from the ground state's orbitals, and then in each other functional from the last one's. That aims at the state which grows out of the ground state, though where the hole pulls an empty level down, electrons can drift into it. Charges are Bader's, from critic2, and count the hole's own. They're only a rough guide to a shift, since a hole makes its atom's basin swell, and the border between two atoms of one element moves easily. So a species' gain of Bader electrons overstates what the hole draws from the slab, most of all where its atom is bonded to the surface. A bond here is a distance within about 0.4 Å of the sum of two covalent radii.", "scale": "The calculation gives only differences, so each functional is made to match one measured line of each element, which no shift depends on: Ru 3d5/2 at 280 eV from the Fermi level in ruthenium (as given by the X-Ray Data Booklet), with HSE06 made to match r²SCAN on RuCp2 gas instead; O 1s at 539.9 eV in H2O gas (as given by Ozaki et al., 2016); C 1s at 290.84 eV in CH4 gas (as given by Wang and Chong, 2025); Si 2p3/2 at 107.1 eV in SiH4 gas (our estimate from the 107.3 eV that Ozaki et al., 2016 give for Si 2p, which we take for the doublet's centre). ", "known_errors": "Our lab check was on OH, water and small molecules on oxides, half of them on TiO₂. r²SCAN missed 14 measured shifts between two lines of one element in one sample by 0.30 eV on average, or 11% of their mean size (HSE06 by 0.31 eV and PBEsol by 0.29 eV), and by 1.1 at most, and had the right sign in 14 of the 14 of 0.2 eV or more. It missed 4 distances between lines of unlike elements by 0.34 eV on average, or 0.16% (HSE06 by 0.26 eV and PBEsol by 0.53 eV), and by 0.5 at most. That met our own marks. It had no case like this one, with such a species on this sort of substrate, so these values' errors may be larger. A transition metal's own line in a compound is less sure: r²SCAN missed 6 measured shifts of Ti, Cr, Fe and Co between gases by 0.45 eV on average, or 18% (HSE06 by 0.30 eV). The scale of Ru is set in a metallic crystal, and carries over to other materials less well. On such scales r²SCAN's binding energies of gases were off from measurements by -0.1 to +0.1 eV for Sn, -1.2 to -0.3 eV for Ti, -1.1 to -0.3 eV for Cr, +0.3 to +0.4 eV for Fe and +0.2 to +0.9 eV for Co (at most 0.3%), and no other element was tested. A distance between such a line and another element's has that error too, and shifts between like compounds should be surer. On the molecules by which we chose the PAW files, r²SCAN's shifts differed on average from those of all-electron PySCF, whose whole core relaxes, by 0.34 eV for Ru (5%; 3 molecules; 0.07 eV in the final-state part alone), 0.03 eV for O (2%; 8 molecules; 0.05 eV in the final-state part alone), 0.05 eV for C (1%; 10 molecules; 0.03 eV in the final-state part alone) and 0.18 eV for Si (7%; 6 molecules; 0.11 eV in the final-state part alone). In tests on a few insulators and semiconductors, a line moved by 0.03 eV on average and 0.16 at most with the holes twice as far apart, at the same coverage (21 holes, in PBEsol); by 0.03 eV on average and 0.10 at most with a thicker slab (9 holes, in PBEsol); by 0.01 eV on average and 0.08 at most with a finer k-mesh (15 holes, in PBEsol); by 0.03 eV on average and 0.13 at most with a cutoff of 600 eV and exact projectors (9 holes, in r²SCAN). Between our thin slabs of one compound, the distance of the substrate's own lines from each other varies by up to about 0.4 eV (0.7 in SrTiO₃). No shift of a surface species from a free molecule was checked against measurements, and such a one also has the error of the face's vacuum level. The lines are for this coverage, and include the field of the species in the other cells. In three PBEsol tests outside metals, a quarter of the coverage moved a line by 0.14 to 0.37 eV, or 14 to 27% of the species' change to the vacuum level. A line also depends on its structure: bonds 0.02 Å shorter moved one molecule's Hf 4f by 0.22 eV.", "doubts_on_the_structure": ["Each line's atom is described by its bonds in the structure that was used."], "substrate": {"about": "Its own lines are of a hole on one atom near the clean slab's middle, which is only 4 Å under its outermost atoms, moved by their initial-state shifts to the mean of that element's atoms there.", "binding_energy_eV": {"Si 2p3/2": {"r²SCAN": 108.64, "HSE06": 108.69, "PBEsol": 108.4}, "O 1s": {"r²SCAN": 537.97, "HSE06": 537.95, "PBEsol": 537.94}}, "electronic_permittivity_in_the_slab's_middle_in_r²SCAN": 2.2, "change_of_the_vacuum_level_from_the_clean_face's_in_r²SCAN_eV": -0.26}, "lines": [{"line": "Ru 3d5/2", "atom": "Ru1", "which_is": "Ru in CHO2Ru, bonded to 2 O, and to 2 O of the surface", "atoms_like_it_with_itself": 1, "bond_lengths_ang": {"O": [2.06, 2.15], "surface O": [1.95, 2.17]}, "height_over_the_clean_face's_outermost_heavy_atom_ang": 0.4, "doubt": "The atom has a moment, so its measured line is split by the hole's spin, and this is only about the mean of those parts.", "binding_energy_eV": {"r²SCAN": 287.73, "HSE06": 288.11, "PBEsol": 287.26}, "shifts": [{"from": "free RuCp2's Ru bonded to 10 C", "eV": {"r²SCAN": 1.97, "HSE06": 2.34, "PBEsol": 1.55}, "initial-state_part_in_r²SCAN_eV": 1.62, "final-state_part_in_r²SCAN_eV": 0.35}], "in_r²SCAN": {"bader_charge_without_and_with_the_hole_e": [1.1, 1.15], "species'_gain_of_bader_electrons_with_the_hole": 0.61, "moment_without_and_with_the_hole_muB": [1.74, 1.36], "correction_for_the_hole's_images_already_included_eV": 2.05}}, {"line": "O 1s", "atom": "O2", "which_is": "O in CHO2Ru, bonded to C and Ru", "atoms_like_it_with_itself": 2, "bond_lengths_ang": {"C": [1.28], "Ru": [2.15]}, "hydrogen_bonds": ["accepted from O, 1.74 Å from the H"], "height_over_the_clean_face's_outermost_heavy_atom_ang": 1.5, "binding_energy_eV": {"r²SCAN": 538.33, "HSE06": 538.38, "PBEsol": 538.39}, "shifts": [{"from": "the substrate's own line", "eV": {"r²SCAN": 0.36, "HSE06": 0.43, "PBEsol": 0.45}, "initial-state_part_in_r²SCAN_eV": 0.81, "final-state_part_in_r²SCAN_eV": -0.45}, {"from": "free HCOOH's O bonded to C", "eV": {"r²SCAN": -0.55, "HSE06": -0.49, "PBEsol": -0.57}, "initial-state_part_in_r²SCAN_eV": 1.28, "final-state_part_in_r²SCAN_eV": -1.83}], "in_r²SCAN": {"bader_charge_without_and_with_the_hole_e": [-1.18, -0.7], "species'_gain_of_bader_electrons_with_the_hole": 0.27, "range_of_the_like_atoms'_initial-state_shifts_from_this_one_eV": [0.0, 0.1], "correction_for_the_hole's_images_already_included_eV": 2.15}}, {"line": "C 1s", "atom": "C3", "which_is": "C in CHO2Ru, bonded to H and 2 O", "atoms_like_it_with_itself": 1, "bond_lengths_ang": {"H": [1.09], "O": [1.26, 1.28]}, "height_over_the_clean_face's_outermost_heavy_atom_ang": 1.7, "doubt": "Its energy was slow to settle, probably as electrons drifted into a level that the hole pulls down. So every functional's value may include some or all of that transfer, and a measured line may be split, or lie higher. ", "binding_energy_eV": {"r²SCAN": 293.89, "HSE06": 294.29, "PBEsol": 293.69}, "shifts": [{"from": "free HCOOH's C bonded to H and 2 O", "eV": {"r²SCAN": -1.84, "HSE06": -1.63, "PBEsol": -1.9}, "initial-state_part_in_r²SCAN_eV": 0.55, "final-state_part_in_r²SCAN_eV": -2.39}], "in_r²SCAN": {"bader_charge_without_and_with_the_hole_e": [1.61, 0.4], "species'_gain_of_bader_electrons_with_the_hole": 0.3, "moment_without_and_with_the_hole_muB": [0.0, -0.12], "correction_for_the_hole's_images_already_included_eV": 2.13}}, {"line": "O 1s", "atom": "O4", "which_is": "surface O bonded to H and Si, and to Ru of the species", "atoms_like_it_with_itself": 1, "bond_lengths_ang": {"H": [0.96], "Si": [1.68], "species Ru": [2.17]}, "height_over_the_clean_face's_outermost_heavy_atom_ang": 0.0, "binding_energy_eV": {"r²SCAN": 539.97, "HSE06": 540.04, "PBEsol": 539.89}, "shifts": [{"from": "the substrate's own line", "eV": {"r²SCAN": 1.99, "HSE06": 2.09, "PBEsol": 1.95}, "initial-state_part_in_r²SCAN_eV": 1.8, "final-state_part_in_r²SCAN_eV": 0.19}], "in_r²SCAN": {"bader_charge_without_and_with_the_hole_e": [-1.41, -0.85], "correction_for_the_hole's_images_already_included_eV": 2.03}}, {"line": "O 1s", "atom": "O5", "which_is": "surface O bonded to Si, and to Ru of the species", "atoms_like_it_with_itself": 1, "bond_lengths_ang": {"Si": [1.61], "species Ru": [1.95]}, "height_over_the_clean_face's_outermost_heavy_atom_ang": -0.4, "binding_energy_eV": {"r²SCAN": 536.45, "HSE06": 536.36, "PBEsol": 536.62}, "shifts": [{"from": "the substrate's own line", "eV": {"r²SCAN": -1.52, "HSE06": -1.59, "PBEsol": -1.33}, "initial-state_part_in_r²SCAN_eV": -0.56, "final-state_part_in_r²SCAN_eV": -0.96}], "in_r²SCAN": {"bader_charge_without_and_with_the_hole_e": [-1.35, -0.81], "correction_for_the_hole's_images_already_included_eV": 2.03}}], "agreement_of_the_functionals": {"shifts_whose_sign_they_agree_on": 6, "shifts_whose_sign_they_disagree_on": 0, "their_mean_span": "0.27 eV, or 20% of the shifts' mean size"}, "clean_face's_top_atoms'_binding_energies_in_r²SCAN_eV": ["O bonded to H and Si, 0.3 Å deep: 538.52", "O bonded to 2 Si, 1.3 Å deep: 538.13", "O bonded to 2 Si, 1.9 Å deep: 538.04", "O bonded to 2 Si, 2.9 Å deep: 537.98"], "structure": {"about": "In Å, with z along the outward normal. The atoms with lines are numbered, and the rest of the species and the slab's nearest atoms follow.", "cell_ang": [[12.857, 0.0, 0.0], [-2.052, 12.692, 0.0], [0.0, 0.0, 21.0]], "atoms": ["Ru1 0.00 0.00 0.00", "O2 -1.73 0.62 1.12", "C3 -1.99 -0.61 1.31", "O4 0.95 1.90 -0.44", "O5 1.28 -1.24 -0.79", "O -1.18 -1.46 0.85", "H -2.88 -0.92 1.86", "H 1.69 2.08 0.15", "Si 0.95 -1.97 -2.19", "Si 1.03 2.73 -1.90", "H -2.60 1.59 -0.03", "H 3.62 -1.32 -0.13", "O 1.51 -1.01 -3.39", "O 1.17 1.61 -3.03", "O 2.27 3.75 -1.77", "O 1.71 -3.39 -2.26", "O -0.36 3.51 -2.14", "O -2.83 2.06 -0.86", "O -0.61 -2.30 -2.47", "O -2.03 -0.16 -2.16", "O 3.40 0.52 -2.21", "Si 2.25 0.43 -3.33", "O 4.49 -0.94 -0.29", "O -3.13 -2.55 -1.72"]}, "run_times": ["the ground state of a slab in VASP, in PBEsol and then r²SCAN and then HSE06, with its answer to a field (116 atoms): 2,817 s on 16 vCPUs (AMD EPYC).", "a core hole of a slab in VASP, in PBEsol and then r²SCAN and then HSE06, 5 runs (116 atoms): 1,171 to 2,921 s each on 16 vCPUs (AMD EPYC, Intel Xeon)."]}